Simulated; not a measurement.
{"formula": "Ba2PrInSe5", "space_group": "Cmc2_1", "property": "relaxed structure and formation energy", "method": {"name": "r²SCAN+rVV10", "program": "our DFT code", "known_error": "On compounds with a large volume per atom in our tests, it missed measured formation enthalpies by 0.06 eV per atom and volumes by 1.7% on average. Its competing phases and elements may have used any of our builds. Put on one zero, their energies agreed within 0.13 meV per atom in nine of ten, but about one magnetic run in fifty ended in another state."}, "notes": ["A learned potential took the relaxation's first steps, and DFT finished it. No distortion of lower symmetry was looked for, except any that an order of spins or orbitals brings, so the crystal may be unstable against one.", "The hull is built from a list of measured and predicted phases of these elements, in the same method. Most of those were relaxed by a learned potential and then loosely by DFT, which in a few left the potential's cell as it was.", "A label such as Ba1 counts that element's sites, in the structure's order.", "The formation energy is relative to bcc Ba, double hcp Pr, fcc In and trigonal Se.", "Our list of phases has no other structure of this formula, so none was compared.", "Pr is calculated as trivalent, with its 4f electrons held in the core, so their moment and levels are left out. Its PAW file is pslibrary's, regenerated with an added f projector that was set by agreement with VASP.", "Holding 4f in the core leaves false steps in formation energy from one lanthanide to the next. The energy above the hull mostly cancels these steps. A frozen 4f shell overstates the lanthanides' contraction. In our r²SCAN tests against measured cells, insulators' volumes were typically 2% too large with Pr or Nd and 1 to 2% too small with Dy to Tm, against 0.5% too large with Y, La or Lu.", "The gap in r²SCAN+rVV10 is typically 20 to 30% too narrow, by our tests."], "structure": {"cell": {"a": 4.341, "b": 19.041, "c": 13.333}, "sites": [["Ba", "4a", 0, 0.1152, 0], ["Ba", "4a", 0, 0.1295, 0.3667], ["Pr", "4a", 0, 0.2112, 0.6645], ["In", "4a", 0, 0.4493, 0.2454], ["Se", "4a", 0, 0.0462, 0.6336], ["Se", "4a", 0, 0.2906, 0.0166], ["Se", "4a", 0, 0.3162, 0.3185], ["Se", "4a", 0, 0.3611, 0.6811], ["Se", "4a", 0, 0.4946, 0.9174]], "relaxed_in": "r²SCAN+rVV10", "before_relaxation": {"source": "a calculated one from the Open Quantum Materials Database", "space_group": "Cmc2_1", "cell": {"a": 4.372, "b": 19.253, "c": 13.494}, "sites": [["Ba", "4a", 0, 0.1159, 0], ["Ba", "4a", 0, 0.1301, 0.3659], ["Pr", "4a", 0, 0.2113, 0.6639], ["In", "4a", 0, 0.449, 0.2448], ["Se", "4a", 0, 0.0467, 0.6322], ["Se", "4a", 0, 0.2909, 0.0175], ["Se", "4a", 0, 0.3159, 0.3169], ["Se", "4a", 0, 0.3601, 0.6804], ["Se", "4a", 0, 0.4947, 0.9166]]}}, "values": {"formation_energy_eV_per_atom": -1.923, "energy_above_hull_meV_per_atom": 0, "band_gap_eV": 1.45, "gap_is_direct": true, "least_direct_gap_eV": 1.45, "density_g_per_cm3": 5.58, "volume_Å3_per_atom": 30.61, "magnetic_order_without_4f_moments": "none", "dimensions_of_bonding": 3, "is_polar": true, "nearest_neighbours_Å": {"In–Se": 2.53, "Pr–Se": 2.86, "Ba–Se": 3.28}, "neighbours": {"Ba1 and Ba2": "8 Se at 3.28 to 3.90 Å [more Se from 4.57 Å]", "Pr": "6 Se at 2.86 to 3.17 Å [PrSe₆ octahedron, uneven bonds, angles 84 to 97°]", "In": "4 Se (1 at 2.53, 2 at 2.63 and 1 at 2.71 Å) [InSe₄, with angles of 94, 104, 111 and 120°]", "Se1": "2 In at 2.63 Å (111° apart), 1 Pr at 3.17 Å and 2 Ba at 3.55 and 3.90 Å", "Se2": "2 Pr at 2.93 Å (95° apart) and 3 Ba (2 at 3.32 and 1 at 3.35 Å)", "Se3": "1 In at 2.71 Å, 2 Pr at 3.03 Å and 3 Ba (2 at 3.50 and 1 at 3.61 Å)", "Se4": "1 Pr at 2.86 Å and 4 Ba (2 at 3.28 and 2 at 3.30 Å)", "Se5": "1 In at 2.53 Å and 4 Ba (2 at 3.28 and 2 at 3.35 Å)"}, "shortest_distances_of_other_pairs_Å": {"Pr–In": 3.9}, "lowest_mixture_of_other_formulas": [{"formula": "Ba2In2Se5", "space_group": "Pbca", "share_of_atoms": 0.5, "formation_energy_eV_per_atom": -1.519, "structure_is_from": "the Materials Project"}, {"formula": "BaPr2Se4", "space_group": "I-42d", "share_of_atoms": 0.389, "formation_energy_eV_per_atom": -2.278, "structure_is_from": "the Materials Project"}, {"formula": "BaSe", "space_group": "Fm-3m", "share_of_atoms": 0.111, "formation_energy_eV_per_atom": -2.395, "structure_is_from": "the Materials Project"}], "energy_above_that_mixture_meV_per_atom": -12}, "notes_on_the_results": {"notes": ["Through its 8 Se, Ba1 shares faces with 3 Ba, edges with 3 Ba, 3 Pr and 2 In, and corners with 4 Ba, 3 Pr and 2 In. Through its 8 Se, Ba2 shares faces with 3 Ba and 1 Pr, edges with 3 Ba and 2 Pr, and corners with 4 Ba, 2 Pr and 5 In. Through its 6 Se, Pr shares a face with 1 Ba, edges with 5 Ba, 2 Pr and 2 In, and corners with 5 Ba. Through its 4 Se, In shares edges with 2 Ba and 2 Pr, and corners with 7 Ba and 2 In (In–Se–In 111°).", "No moments survive from a start with parallel spins.", "The band gap is direct, at Γ."]}, "run_times": {"relaxation_and_ground_state": ["The learned potential PET-OMat, first guess at the structure, which DFT may not use (18 atoms): 15 s on 4 vCPUs (AMD EPYC).", "Our DFT code, r²SCAN+rVV10 single point (18 atoms, 20 k-points, spin-polarised): 66 s on 4 vCPUs (AMD EPYC).", "Our DFT code, r²SCAN+rVV10 single point (18 atoms, 80 k-points): 19 s on 16 vCPUs (AMD EPYC).", "Our DFT code, r²SCAN+rVV10 relaxation (18 atoms, 20 k-points, 7 steps): 22 s on 16 vCPUs (AMD EPYC).", "Our DFT code, r²SCAN+rVV10 single point with band energies (18 atoms, 20 k-points, bands at 48 k-points): 27 s on 16 vCPUs (AMD EPYC).", "Our DFT code, r²SCAN+rVV10 single point with band energies (18 atoms, 20 k-points, bands at 4 k-points): 41 s on 4 vCPUs (AMD EPYC).", "Together these used 26 vCPU-minutes."]}}